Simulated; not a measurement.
{"formula": "Sr2TcH6", "space_group": "Fm-3m", "property": "electric field gradients and quadrupole couplings", "method": {"name": "r²SCAN", "program": "dft", "known_error": "In our tests on 74 crystals, none a known magnet or with a U, 83 quadrupole couplings lay typically 10% from the measured ones, but small ones can be far off, and in four salts with nearly degenerate d orbitals Fe's Mössbauer splittings were mostly 1.6 to 3 times too large."}, "notes": ["The gradients are for atoms at rest. Vzz is the tensor's principal value of largest size. A coupling is the size of eQVzz/h, for the isotope's tabulated quadrupole moment Q (Stone, IAEA, INDC(NDS)-0833, 2021).", "The gradients are those of the magnetic state, whose order, uneven filling of the orbitals or slight distortion can give a site a gradient or an asymmetry that the structure's symmetry forbids. Where it makes a site's atoms differ, the largest is given. An NQR line leaves out the hyperfine field of that order, which would split it.", "Our tests had no ²H.", "The remaining notes are on the crystal's structure and ground state.", "r²SCAN can choose the wrong magnetic order, or give one to a crystal that really has none."], "caution": "The crystal's structure or ground state is in some doubt; see the notes after the results.", "values": {"sites": {"Sr": {"Vzz_1e21_V_per_m2": 2.41, "asymmetry": 0.0, "isotope": "87Sr", "quadrupole_coupling_size_MHz": 17.8, "highest_NQR_line_MHz": 2.97}, "Tc": {"Vzz_1e21_V_per_m2": 14.7, "asymmetry": 0.0, "isotope": "99Tc", "quadrupole_coupling_size_MHz": 46.0, "highest_NQR_line_MHz": 7.66}, "H": {"Vzz_1e21_V_per_m2": 0.74, "asymmetry": 0.21, "Vzz_axis": "along ⟨100⟩ (towards a neighbouring Tc)", "isotope": "2H", "quadrupole_coupling_size_MHz": 0.051, "highest_NQR_line_MHz": 0.041}}}, "structure": {"cell": {"a": 7.695}, "sites": [["Sr", "8c", 0.25, 0.25, 0.25], ["Tc", "4a", 0, 0, 0], ["H", "24e", 0.2309, 0, 0]], "relaxed_in": "r²SCAN", "starting_structure": "a calculated one, made by putting other elements into a structure from the Materials Project or the Crystallography Open Database and relaxing it with the learned potential PET-OMat"}, "ground_state": {"method": "r²SCAN", "program": "dft", "energy_above_hull_meV_per_atom": 0, "magnetic_order": "ferromagnetic"}, "notes_on_the_results": {"notes": ["The remaining notes are on the crystal's structure and ground state.", "In its magnetic order, a distortion strains the crystal by up to 1.2% and shifts atoms by up to 0.03 Å, which is averaged out in the structure that is given.", "Without a U, the gap in r²SCAN of a compound with moments on an open d shell can be several times too narrow.", "The search for the ground state has two passes, and its times and messages cover both. That descent is used where it ends clearly lower. The competing phases had no such descent, so a magnetic one may have a lower state too, which would raise the crystal against it.", "The filling of the orbitals can lower the symmetry, and so split sites and k-points that would be equivalent. The space group, polarity and names of k-points here are those of the structure with any slight distortion averaged out. To within 0.01 Å, the relaxed atoms themselves have the space group R-3m."]}, "run_times": {"this_property": ["r²SCAN single point with electric field gradients (9 atoms, 8×8×8 k-mesh, spin-polarised): 19 s on 4 vCPUs (Intel Xeon)."]}}